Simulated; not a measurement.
{"material": "amorphous SiO₂/largely crystalline HfO₂ with an oxide layer of 50% Sc and 50% Sr", "family": "dipole layers between amorphous silica and largely crystalline hafnia", "design": {"dopant": "Sr", "codopant": "Sc", "share": 50}, "added_cations_1e14_per_cm2": {"Sc": 3.63, "Sr": 3.63}, "method": "Learned potentials made this structure. NEP89 quenched the two films, and PET-MAD relaxed them, and then, with every mass set to 25 u, melted the middle of the stack at 5000 K, held it at 3200 K for 4.5 ps, cooled it to 1400 K in 9 ps and then to 100 K, and relaxed it. r²SCAN at 500 eV (PAW, Γ point, dipole correction) then relaxed it for up to 12 steps, towards 0.12 eV/Å. Atoms tagged 0 stayed where the potentials put them, and those tagged 2 moved as one body. The undoped stacks' and crystalline oxides' values were calculated beforehand in the DFT code, with the same PAW files. A threshold shift is the vacuum step of a blank, which is the same stack with a layer of HfO₂, less this stack's.", "check_against_measurements": "This method missed its check: for six elements, differences between mean shifts were 0.32 V off, where 0.25 was allowed and predicting no change gives 0.44. That supports a large change's direction, and not its size. The other quantities are unchecked. Measured with Sc alone, in other stacks: −0.05 V for a whole film of its oxide, with fixed charge taken out (Adachi et al., ECS Transactions 11(4), 157, 2007). Measured with Sr alone, in other stacks: the most negative of five caps of unknown dose (Kirsch et al., Applied Physics Letters, 2008), whose shifts were 0.25 to 0.6 V in size (Sivasubramani et al., VLSI Symposium 2007).", "limits": "There is no silicon channel, gate metal or fixed charge, and the layer was put at the interface by hand. The potentials have no explicit long-range electrostatics. PET-MAD's energies favour large dipoles more than r²SCAN's do, so it probably exaggerates differences between layers. The slab's free faces can set its gap. The melt's height is fixed by an assumed volume for each oxide, which the added thickness mostly repeats.", "note": "This is one small glass. Its step scatters from glass to glass by 0.6 to 1.2 V, depending on the layer, so only the mean of many is a prediction. A state's shares are as the DFT code divides it among the atoms, and another division would give other shares.", "zero_of_the_shifts": "The blank only adds HfO₂ to HfO₂, which should shift nothing, yet its vacuum step lies 0.26 ± 0.05 V from that of the stack with no layer, for an unknown cause. So the zero of these shifts is unsure by about that much, and those from the blank were mostly more negative than the measured ones.", "threshold_shift_of_all_cells_V": {"mean": -0.715, "standard_error": 0.079, "cells": 128, "mean_from_the_stack_with_no_layer": -0.45}, "r2SCAN": {"vacuum_step_hafnia_less_silica_eV": 0.732, "slab_gap_eV": 3.403, "highest_filled_state_shares": {"O": 0.96, "Si": 0.0, "Hf": 0.04, "Sr": 0.0, "Sc": 0.0}, "lowest_empty_state_shares": {"O": 0.72, "Si": 0.23, "Hf": 0.0, "Sr": 0.03, "Sc": 0.01}, "threshold_shift_V": -1.835, "largest_force_left_eV_per_angstrom": 0.097, "dopants": {"Sc": {"effective_coordination_number": 4.84, "oxygen_bond_angstrom": 2.079, "share_of_its_oxygens_on_Si": 0.27, "share_of_its_oxygens_on_Hf": 0.67}, "Sr": {"effective_coordination_number": 4.92, "oxygen_bond_angstrom": 2.524, "share_of_its_oxygens_on_Si": 0.44, "share_of_its_oxygens_on_Hf": 0.56}}, "Si_O_Si_bridges": 45, "oxygens_on_one_Si": 6, "O_O_bonds": 0}, "structure_from_the_learned_potentials": {"cell_angstrom": [10.5, 10.5, 29.0], "elements": "O Si O Si O O Si Si O Si O Si O O O O Si O O O O Si Si O O O Si O O O O O Si O O O O Si O O O O Si O O Si Si Si O O O Si O O Si O O O O O O Si Si O O O O O Si Si Si Si O O O O O Hf O Hf O Hf O O O O Hf O O O Hf O O O Hf Hf O O O O O Hf O O O Hf O O O O O Hf Hf Hf Hf Hf Hf O O Hf O O O O Hf Hf O Hf O O Hf O Hf O O O O Hf Hf Hf O O O O Sr Sc O O Sr Sr O O O O Sr O Sc O Sc O O Sc", "tags": "110001111000001110101000011001101010100010010100000011001001111111111100121211121111221212211211111221221222122112122122212212122222111122121211111111111111111111", "positions_angstrom": [[2.198, 10.336, 13.118], [6.898, 2.318, 11.249], [5.775, 4.204, 5.572], [0.482, 7.724, 6.215], [7.397, 4.171, 7.582], [2.932, 3.651, 9.944], [5.546, 10.397, 10.761], [4.194, 8.15, 11.836], [6.635, 3.48, 12.337], [7.151, 4.893, 6.135], [1.87, 5.605, 8.451], [2.647, 4.184, 8.461], [4.549, 8.046, 6.473], [10.038, 4.964, 7.447], [7.042, 2.665, 9.689], [6.444, 5.225, 10.572], [6.173, 6.654, 9.891], [0.224, 9.252, 5.671], [7.464, 7.664, 9.806], [6.677, 8.81, 7.586], [5.628, 1.349, 11.426], [1.114, 0.074, 6.124], [10.056, 5.0, 5.816], [2.691, 8.866, 8.376], [0.391, 0.531, 7.492], [9.892, 3.601, 11.126], [2.861, 3.834, 11.532], [0.072, 7.45, 7.791], [1.223, 1.496, 5.342], [10.343, 5.916, 10.018], [0.294, 1.366, 12.189], [8.544, 4.627, 5.311], [2.893, 9.63, 9.794], [0.797, 4.043, 5.335], [2.679, 2.356, 12.167], [3.434, 2.932, 5.627], [6.936, 10.168, 9.962], [5.918, 7.465, 7.104], [4.088, 4.281, 7.726], [10.306, 6.548, 5.333], [3.667, 7.591, 13.242], [8.363, 1.619, 7.677], [0.286, 5.98, 8.471], [9.849, 5.962, 12.564], [2.669, 10.062, 6.177], [5.836, 4.88, 12.062], [9.507, 0.617, 8.299], [7.537, 9.067, 8.932], [5.611, 6.534, 8.397], [2.092, 7.518, 6.163], [8.942, 9.605, 8.404], [4.738, 3.371, 6.529], [8.279, 1.671, 11.828], [9.845, 1.276, 9.738], [7.131, 2.637, 8.066], [1.788, 3.089, 7.589], [1.61, 4.853, 11.84], [5.706, 2.26, 7.3], [6.842, 6.506, 6.167], [6.311, 5.901, 13.175], [4.391, 10.236, 9.654], [9.737, 1.985, 11.159], [3.752, 7.94, 14.874], [4.978, 7.146, 10.868], [4.219, 4.51, 12.153], [2.833, 8.484, 10.981], [5.196, 9.41, 11.996], [1.989, 0.317, 10.449], [1.869, 0.916, 12.022], [0.023, 5.076, 11.413], [1.808, 2.898, 5.951], [3.081, 8.616, 6.811], [8.387, 8.173, 19.389], [2.018, 8.996, 23.685], [7.933, 3.578, 17.856], [5.518, 8.994, 23.681], [1.405, 7.693, 19.168], [0.265, 5.655, 19.45], [6.071, 2.091, 15.726], [3.769, 2.596, 23.247], [4.434, 9.402, 15.114], [0.296, 9.683, 19.17], [4.75, 0.923, 17.632], [2.116, 4.842, 16.85], [3.771, 4.066, 21.856], [7.27, 4.065, 21.865], [3.878, 1.168, 19.434], [2.027, 6.553, 23.629], [3.692, 6.429, 18.468], [0.268, 4.069, 21.868], [7.268, 2.592, 23.251], [2.176, 7.891, 15.337], [5.415, 10.408, 20.061], [9.018, 6.552, 23.636], [3.944, 4.471, 19.208], [9.324, 2.054, 18.414], [4.495, 6.741, 15.64], [10.19, 9.451, 14.529], [2.096, 5.093, 20.062], [2.022, 3.745, 23.677], [7.272, 1.34, 21.665], [3.477, 8.197, 19.635], [3.776, 6.594, 21.671], [0.261, 1.343, 21.67], [0.652, 0.982, 18.386], [5.521, 5.183, 22.153], [0.266, 9.314, 21.871], [7.271, 6.592, 21.674], [6.623, 9.094, 17.254], [3.767, 9.314, 21.864], [9.016, 3.743, 23.685], [6.145, 2.671, 17.738], [1.431, 2.995, 17.289], [3.77, 7.845, 23.258], [8.892, 8.996, 15.846], [0.268, 7.848, 23.264], [9.018, 5.184, 22.161], [10.226, 9.243, 17.325], [5.52, 1.3, 23.617], [7.268, 7.844, 23.261], [3.767, 1.339, 21.665], [5.665, 7.955, 19.463], [7.27, 9.312, 21.866], [5.52, 6.55, 23.63], [5.793, 0.064, 16.074], [0.267, 2.596, 23.255], [4.883, 4.183, 17.421], [5.519, 10.428, 22.148], [0.27, 6.595, 21.679], [9.016, 8.995, 23.689], [2.017, 10.431, 22.154], [5.516, 3.742, 23.678], [7.218, 6.536, 19.61], [2.745, 2.736, 18.825], [7.504, 0.985, 18.04], [8.889, 5.421, 20.053], [2.017, 1.304, 23.622], [9.017, 10.432, 22.154], [7.156, 9.737, 19.182], [2.021, 5.185, 22.155], [9.085, 0.108, 19.88], [9.014, 1.301, 23.628], [0.002, 3.686, 18.816], [5.593, 5.28, 20.078], [3.995, 4.029, 15.275], [8.219, 5.922, 13.842], [8.433, 4.474, 15.044], [10.403, 6.163, 17.553], [1.691, 10.446, 15.702], [0.989, 8.151, 13.088], [3.611, 8.779, 17.796], [5.191, 2.698, 19.56], [2.432, 2.223, 15.823], [2.316, 10.094, 19.961], [8.393, 2.094, 14.691], [7.011, 6.252, 17.622], [1.992, 6.818, 17.198], [10.02, 2.274, 16.557], [5.308, 7.398, 17.398], [8.533, 7.117, 15.358], [7.565, 10.342, 15.146], [8.622, 5.33, 16.839]]}, "structure_after_r2SCAN": {"cell_angstrom": [10.5, 10.5, 29.0], "elements": "O Si O Si O O Si Si O Si O Si O O O O Si O O O O Si Si O O O Si O O O O O Si O O O O Si O O O O Si O O Si Si Si O O O Si O O Si O O O O O O Si Si O O O O O Si Si Si Si O O O O O Hf O Hf O Hf O O O O Hf O O O Hf O O O Hf Hf O O O O O Hf O O O Hf O O O O O Hf Hf Hf Hf Hf Hf O O Hf O O O O Hf Hf O Hf O O Hf O Hf O O O O Hf Hf Hf O O O O Sr Sc O O Sr Sr O O O O Sr O Sc O Sc O O Sc", "tags": "110001111000001110101000011001101010100010010100000011001001111111111100121211121111221212211211111221221222122112122122212212122222111122121211111111111111111111", "positions_angstrom": [[2.198, 10.237, 13.07], [6.912, 2.27, 11.246], [5.775, 4.204, 5.572], [0.482, 7.724, 6.215], [7.397, 4.171, 7.582], [2.931, 3.592, 9.911], [5.545, 10.362, 10.787], [4.208, 8.09, 11.825], [6.673, 3.458, 12.296], [7.151, 4.893, 6.135], [1.87, 5.605, 8.451], [2.647, 4.184, 8.461], [4.549, 8.046, 6.473], [10.038, 4.964, 7.447], [7.023, 2.625, 9.678], [6.482, 5.197, 10.529], [6.207, 6.636, 9.882], [0.224, 9.252, 5.671], [7.496, 7.647, 9.773], [6.677, 8.81, 7.586], [5.644, 1.31, 11.454], [1.114, 0.074, 6.124], [10.056, 5.0, 5.816], [2.691, 8.866, 8.376], [0.391, 0.531, 7.492], [9.876, 3.561, 11.084], [2.883, 3.763, 11.506], [0.072, 7.45, 7.791], [1.223, 1.496, 5.342], [10.345, 5.875, 10.006], [0.314, 1.345, 12.179], [8.544, 4.627, 5.311], [2.898, 9.604, 9.807], [0.797, 4.043, 5.335], [2.713, 2.285, 12.134], [3.434, 2.932, 5.627], [6.93, 10.146, 9.969], [5.918, 7.465, 7.104], [4.088, 4.281, 7.726], [10.306, 6.548, 5.333], [3.691, 7.444, 13.186], [8.363, 1.619, 7.677], [0.286, 5.98, 8.471], [9.882, 5.896, 12.541], [2.669, 10.062, 6.177], [5.864, 4.849, 12.022], [9.507, 0.617, 8.299], [7.537, 9.067, 8.932], [5.611, 6.534, 8.397], [2.092, 7.518, 6.163], [8.942, 9.605, 8.404], [4.738, 3.371, 6.529], [8.292, 1.605, 11.798], [9.87, 1.255, 9.728], [7.131, 2.637, 8.066], [1.788, 3.089, 7.589], [1.622, 4.769, 11.799], [5.706, 2.26, 7.3], [6.842, 6.506, 6.167], [6.343, 5.86, 13.131], [4.395, 10.22, 9.674], [9.75, 1.95, 11.157], [3.824, 7.747, 14.83], [5.009, 7.118, 10.839], [4.255, 4.449, 12.073], [2.86, 8.432, 10.954], [5.211, 9.351, 11.996], [1.977, 0.283, 10.432], [1.877, 0.852, 12.019], [0.04, 5.013, 11.39], [1.808, 2.898, 5.951], [3.081, 8.616, 6.811], [8.564, 7.894, 19.274], [2.215, 8.696, 23.573], [8.16, 3.242, 17.663], [5.715, 8.694, 23.569], [1.594, 7.417, 19.047], [0.461, 5.376, 19.35], [6.191, 1.844, 15.634], [3.966, 2.297, 23.135], [4.529, 9.194, 15.001], [0.491, 9.391, 19.075], [4.95, 0.657, 17.562], [2.332, 4.57, 16.754], [3.968, 3.766, 21.744], [7.467, 3.765, 21.753], [4.066, 0.9, 19.361], [2.224, 6.253, 23.518], [3.892, 6.156, 18.383], [0.465, 3.769, 21.757], [7.465, 2.292, 23.14], [2.255, 7.715, 15.297], [5.583, 10.093, 19.943], [9.215, 6.252, 23.525], [4.14, 4.206, 19.119], [9.544, 1.73, 18.288], [4.56, 6.523, 15.558], [10.211, 9.273, 14.469], [2.284, 4.806, 19.946], [2.219, 3.445, 23.565], [7.469, 1.04, 21.554], [3.71, 7.944, 19.548], [3.974, 6.294, 21.559], [0.458, 1.043, 21.559], [0.886, 0.678, 18.287], [5.718, 4.884, 22.041], [0.463, 9.015, 21.76], [7.468, 6.293, 21.563], [6.805, 8.818, 17.118], [3.964, 9.014, 21.753], [9.213, 3.444, 23.573], [6.33, 2.393, 17.653], [1.648, 2.746, 17.202], [3.967, 7.546, 23.146], [8.94, 8.776, 15.81], [0.465, 7.548, 23.153], [9.215, 4.885, 22.049], [10.316, 9.008, 17.244], [5.717, 1.001, 23.505], [7.466, 7.545, 23.149], [3.964, 1.04, 21.554], [5.869, 7.662, 19.334], [7.468, 9.012, 21.755], [5.717, 6.25, 23.519], [5.898, -0.189, 15.977], [0.464, 2.297, 23.143], [5.099, 3.927, 17.333], [5.716, 10.128, 22.036], [0.467, 6.295, 21.568], [9.213, 8.696, 23.577], [2.214, 10.132, 22.042], [5.713, 3.442, 23.566], [7.416, 6.243, 19.514], [2.954, 2.465, 18.719], [7.707, 0.685, 17.903], [9.084, 5.123, 19.927], [2.214, 1.005, 23.51], [9.214, 10.132, 22.043], [7.344, 9.453, 19.071], [2.218, 4.885, 22.043], [9.281, -0.166, 19.758], [9.212, 1.002, 23.516], [0.184, 3.392, 18.668], [5.799, 4.995, 19.965], [4.195, 3.718, 15.204], [8.265, 5.75, 13.818], [8.565, 4.248, 14.924], [10.61, 5.88, 17.448], [1.675, 10.264, 15.678], [1.015, 7.97, 13.104], [3.828, 8.489, 17.692], [5.387, 2.422, 19.473], [2.644, 1.952, 15.738], [2.522, 9.8, 19.853], [8.541, 1.847, 14.707], [7.208, 5.944, 17.522], [2.194, 6.559, 17.129], [10.274, 1.912, 16.425], [5.5, 7.084, 17.305], [8.682, 6.882, 15.322], [7.639, 10.101, 15.008], [8.832, 5.041, 16.757]]}, "run_times": ["melt and quench of 2 cells with the learned potential PET-MAD, 64 runs (162 atoms): 1,805 to 4,701 s each on 4 vCPUs (AMD EPYC, Intel Xeon).", "r²SCAN relaxation, 128 runs (162 atoms): 118 to 1,779 s each on 16 vCPUs (AMD EPYC, Intel Xeon).", "HSE06 single point, 4 runs (162 atoms): 430 to 992 s each on 16 vCPUs (AMD EPYC, Intel Xeon)."]}